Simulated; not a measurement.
{"formula": "La3Pt3Ge", "space_group": "C2/m", "property": "relaxed structure and formation energy", "method": {"name": "r²SCAN", "program": "our DFT code", "known_error": "On alloys and other crystals with few anions or none in our tests, it missed measured formation enthalpies by 0.05 eV per atom and volumes by 1.5% on average. Its competing phases and elements may have used any of our builds. Put on one zero, their energies agreed within 0.13 meV per atom in nine of ten, but about one magnetic run in fifty ended in another state."}, "notes": ["A learned potential took the relaxation's first steps, and DFT finished it. No distortion of lower symmetry was looked for, except any that an order of spins or orbitals brings, so the crystal may be unstable against one.", "The values with spin–orbit coupling rest on a further run, with no atom moved. All the others leave it out. In our tests on six compounds, our DFT code and VASP differed by 0.01 eV per atom on average in the coupling's effect on the formation energy.", "The hull is built from a list of measured and predicted phases of these elements, in the same method. Most of those were relaxed by a learned potential and then loosely by DFT, which in a few left the potential's cell as it was.", "In our tests the cohesive energies of 22 transition metals missed by 0.4 eV per atom on average, and a compound carries its elements' errors in proportion.", "The states at the Fermi level are averaged over about 0.1 eV.", "A label such as La1 counts that element's sites, in the structure's order.", "The formation energy is relative to double hcp La, fcc Pt and diamond Ge.", "Our list of phases has no other structure of this formula, so none was compared."], "structure": {"cell": {"a": 11.149, "b": 4.256, "c": 15.138, "beta": 110.68}, "sites": [["La", "4i", 0.0294, 0, 0.3868], ["La", "4i", 0.1019, 0, 0.9231], ["La", "4i", 0.2443, 0, 0.2295], ["Pt", "4i", 0.3612, 0, 0.4519], ["Pt", "4i", 0.3727, 0, 0.9229], ["Pt", "4i", 0.4734, 0, 0.7667], ["Ge", "4i", 0.26, 0, 0.6017]], "relaxed_in": "r²SCAN", "before_relaxation": {"source": "a calculated one from the Alexandria database", "space_group": "C2/m", "cell": {"a": 11.171, "b": 4.269, "c": 15.146, "beta": 110.31}, "sites": [["La", "4i", 0.0275, 0, 0.3861], ["La", "4i", 0.1023, 0, 0.9236], ["La", "4i", 0.2424, 0, 0.2296], ["Pt", "4i", 0.362, 0, 0.4528], ["Pt", "4i", 0.3724, 0, 0.9234], ["Pt", "4i", 0.4758, 0, 0.7668], ["Ge", "4i", 0.2621, 0, 0.6012]]}}, "values": {"formation_energy_eV_per_atom": -1.159, "energy_above_hull_meV_per_atom": 86, "cohesive_energy_eV_per_atom": 5.83, "band_gap_eV": 0.0, "states_at_fermi_level_per_eV_per_atom": 0.73, "unenhanced_sommerfeld_coefficient_mJ_per_K2_per_mol_of_atoms": 1.71, "density_g_per_cm3": 10.62, "volume_Å3_per_atom": 24.0, "magnetic_order": "none", "formation_energy_with_spin_orbit_eV_per_atom": -1.135, "band_gap_with_spin_orbit_eV": 0.0, "states_at_fermi_level_with_spin_orbit_per_eV_per_atom": 0.71, "dimensions_of_bonding": 3, "is_polar": false, "nearest_neighbours_Å": {"Pt–Ge": 2.5, "Pt–Pt": 2.92, "La–Pt": 3.02, "La–Ge": 3.13}, "neighbours": {"La1": "4 Ge (2 at 3.13, 1 at 3.29 and 1 at 3.36 Å), 7 Pt (4 at 3.14, 2 at 3.21 and 1 at 3.48 Å) and 4 La (1 at 3.71, 2 at 3.87 and 1 at 3.93 Å)", "La2": "7 Pt at 3.02 to 3.32 Å and 6 La at 3.73 to 3.95 Å", "La3": "6 Pt at 3.07 to 3.24 Å, 2 Ge at 3.34 Å and 6 La at 3.73 to 3.95 Å", "Pt1": "3 Ge (2 at 2.50 and 1 at 2.87 Å, the nearest two 117° apart), 1 Pt at 2.92 Å and 6 La at 3.14 to 3.48 Å", "Pt2": "2 Pt at 2.96 and 2.97 Å and 7 La at 3.02 to 3.32 Å", "Pt3": "1 Ge at 2.78 Å, 1 Pt at 2.96 Å and 7 La (3 at 3.13, 2 at 3.14 and 2 at 3.24 Å)", "Ge": "4 Pt (2 at 2.50, 1 at 2.78 and 1 at 2.87 Å) and 6 La at 3.13 to 3.36 Å"}, "shortest_distances_of_other_pairs_Å": {"Ge–Ge": 3.68}, "lowest_mixture_of_other_formulas": [{"formula": "LaPt", "space_group": "Cmcm", "share_of_atoms": 0.571, "formation_energy_eV_per_atom": -1.273, "structure_is_from": "the Materials Project"}, {"formula": "LaPtGe", "space_group": "I4_1md", "share_of_atoms": 0.429, "formation_energy_eV_per_atom": -1.206, "structure_is_from": "the Materials Project"}], "energy_above_that_mixture_meV_per_atom": 86}, "notes_on_the_results": {"notes": ["No lower state came from starting with parallel or opposed spins."]}, "run_times": {"relaxation_and_ground_state": ["The learned potential PET-MAD, first guess at the structure, which DFT may not use (14 atoms): 17 s on 4 vCPUs (AMD EPYC).", "Our DFT code, r²SCAN single point, 2 runs (14 atoms): 35 s (120 k-points, light settings) and 50 s (36 k-points, spin-polarised) on 4 vCPUs (Intel Xeon).", "Our DFT code, r²SCAN single point, 19 runs (14 atoms): from 8 s to 58 s (both of those: 120 k-points, spin-polarised, light settings) on 16 vCPUs, summing to 8.7 min.", "Our DFT code, r²SCAN relaxation (14 atoms, 120 k-points, 7 steps): 48 s on 16 vCPUs (Intel Xeon).", "Our DFT code, r²SCAN single point with band energies (14 atoms, 144 k-points, bands at 232 k-points): 41 s on 16 vCPUs (Intel Xeon).", "Our DFT code, r²SCAN single point with density of states (14 atoms, 98 k-points, 784-point k-mesh for the density of states): 46 s on 16 vCPUs (Intel Xeon).", "Our DFT code, r²SCAN+SOC single point with density of states (14 atoms, 98 k-points, 784-point k-mesh for the density of states): 5.4 min on 16 vCPUs (Intel Xeon).", "Together these used 4.5 vCPU-hours."]}}